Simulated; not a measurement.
{"formula": "La8NiAu2", "space_group": "C2/m", "property": "electric field gradients and quadrupole couplings", "method": {"name": "r²SCAN", "program": "our DFT code", "known_error": "These runs use's own PAW data, which differ from the ground state's."}, "notes": ["The gradients are for atoms at rest. Vzz is the tensor's principal value of largest size. A coupling is the size of eQVzz/h, for the isotope's tabulated quadrupole moment Q (Stone, IAEA, INDC(NDS)-0833, 2021). A site's number counts its element's sites in the structure's order.", "Spin–orbit coupling is left out, which can move the gradients at and beside Au. In our tests it moved some heavy elements' by next to nothing, and Bi's in Bi₂Se₃ by over half."], "caution": "Some of these results are doubtful; see the notes after them.", "values": {"sites": {"La1": {"Vzz_1e21_V_per_m2": -5.8, "asymmetry": 0.91, "isotope": "139La", "quadrupole_coupling_size_MHz": 28.9, "highest_NQR_line_MHz": 5.64}, "La2": {"Vzz_1e21_V_per_m2": -11.1, "asymmetry": 0.22, "isotope": "139La", "quadrupole_coupling_size_MHz": 55.2, "highest_NQR_line_MHz": 11.8}, "La3": {"Vzz_1e21_V_per_m2": 11.0, "asymmetry": 0.81, "isotope": "139La", "quadrupole_coupling_size_MHz": 54.7, "highest_NQR_line_MHz": 10.9}, "La4": {"Vzz_1e21_V_per_m2": -6.27, "asymmetry": 0.52, "isotope": "139La", "quadrupole_coupling_size_MHz": 31.2, "highest_NQR_line_MHz": 6.51}, "Ni": {"Vzz_1e21_V_per_m2": 1.95, "asymmetry": 0.48, "isotope": "61Ni", "quadrupole_coupling_size_MHz": 7.66, "highest_NQR_line_MHz": 3.97}, "Au": {"Vzz_1e21_V_per_m2": 20.3, "asymmetry": 0.36, "Vzz_axis": "towards a neighbouring La", "isotope": "197Au", "quadrupole_coupling_size_MHz": 268, "highest_NQR_line_MHz": 137}}}, "structure": {"cell": {"a": 19.203, "b": 5.19, "c": 7.025, "beta": 109.38}, "sites": [["La", "4i", 0.0877, 0, 0.4571], ["La", "4i", 0.1676, 0, 0.0076], ["La", "4i", 0.297, 0, 0.6609], ["La", "4i", 0.4791, 0, 0.1972], ["Ni", "2a", 0, 0, 0], ["Au", "4i", 0.3298, 0, 0.2612]], "relaxed_in": "r²SCAN", "starting_structure": "a calculated one from the Alexandria database"}, "ground_state": {"method": "r²SCAN", "program": "our DFT code", "energy_above_hull_meV_per_atom": null, "magnetic_order": "none"}, "notes_on_the_results": {"notes": ["By Löwdin's projections in our DFT code, Au's d orbitals hold 9.50 electrons, and dxy + dx²−y² − (dxz + dyz)/2 − dz² is +0.01, with z along the axis of Vzz. These counts move charge from anions to cations, so they compare only between sites with like neighbours, and to about 0.03 electron. A positive imbalance makes Vzz more positive, but uneven p orbitals, which aren't counted, often outweigh it.", "The gradient at Au is less sure than the known error says. Those of linear gold(I) were 11 to 38% too small, and those of square-planar gold(III) up to 1.9 mm/s off, most of all where the measured one is near zero.", "The gradient at Ni is less sure than the known error says. In our repeats of gradients over 0.3 × 10²¹ V/m² that passed our other checks, our DFT code's and VASP's sizes differed by over a quarter at 17 of 48 sites of Ni, against 4% of the sites of most other elements.", "At La1, La2, La3, La4 and Ni, a coarser mesh of k-points may change the gradient by up to a quarter, or by 0.04 × 10²¹ V/m² where it is small.", "Where the asymmetry is near 1, Vzz's sign and axis say little.", "The remaining notes are on the crystal's structure and ground state.", "We don't give the energy above the hull, which is in doubt."]}, "run_times": {"this_property": ["Our DFT code, r²SCAN single point with electric field gradients (11 atoms, 576 k-points): 5.2 min on 4 vCPUs (Intel Xeon).", "Our DFT code, r²SCAN single point with electric field gradients on a coarser k-mesh as a check (11 atoms, 315 k-points): 96 s on 4 vCPUs (Intel Xeon).", "Our DFT code, r²SCAN single point (11 atoms, 315 k-points): 28 s on 16 vCPUs (AMD EPYC).", "Together these used 35 vCPU-minutes."]}}